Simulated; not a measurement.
{"formula": "La4PtO7", "space_group": "C2/m", "property": "orbital make-up of the electronic states", "method": {"name": "r²SCAN, with Löwdin's projections of the states", "program": "our DFT code", "known_error": "In our tests on 61 crystals, our DFT code and VASP agreed within 0.05 eV on a centre and 1 point on a share nine times in ten, but another choice of orbitals often changes a share by 10 to 60% of itself, and typically moves a centre by 0.1 eV, or by 0.3 for an early metal's d and 0.7 for a metal's p."}, "notes": ["Our DFT code projects the states on free atoms' orbitals, made orthogonal by Löwdin's method, and our own script averages over energy, so counts and shares are approximate.", "A shell's centre is the mean energy of the middle 80% of its filled states, over all its element's atoms, and its marks are the means around their 10% and 90% points. Its count includes its share of the bonds, so a formally empty shell has one too.", "What a shell has below the lowest energy that is counted, as in the 2s bands of N, O and F, is left out, so its count can be short.", "Energies are from the valence-band top, and states are counted down to −12 eV. A shell may have gaps between its marks, so its centre is a mean and needn't be a level. Weight in a distant band can pull a mark far out, and the centre too.", "The shares of the highest filled and the lowest empty state are means over any states that are degenerate with them. Those within 0.3 eV can differ, since a flatter band nearby can outweigh that state.", "The rest of the states lies in shells that aren't named, such as most elements' outer s, or in no orbital, as between the atoms. Most metals' empty p shells aren't projected on, so their neighbours' counts and shares take in part of that weight.", "The d shell of La is wide enough to take in part of the neighbours' states, so its weight in the filled states can be too high.", "The f shell of La is empty in the free atom, so its count is mixed in from other states, and its weight in the filled states depends much on the projection.", "These states are calculated without spin–orbit coupling, which would split Pt 5d."], "caution": "The crystal's structure or ground state is in some doubt; see the notes after the results.", "structure": {"cell": {"a": 13.441, "b": 4.053, "c": 9.372, "beta": 132.99}, "sites": [["La", "4i", 0.2497, 0, 0.8395], ["La", "4i", 0.4159, 0, 0.6142], ["Pt", "2a", 0, 0, 0], ["O", "2b", 0, 0.5, 0], ["O", "4i", 0.0893, 0, 0.891], ["O", "4i", 0.2022, 0, 0.5525], ["O", "4i", 0.3693, 0, 0.3067]], "relaxed_in": "r²SCAN", "starting_structure": "a calculated one, made by putting other elements into a structure from the Materials Project or the Crystallography Open Database and relaxing it with the learned potential PET-OMat"}, "values": {"filled_shells": {"La 5d": {"electrons_per_atom": 1.2, "centre_eV": -3.05, "lower_mark_eV": -4.6, "upper_mark_eV": -1.8}, "La 4f": {"electrons_per_atom": 0.2, "centre_eV": -2.17, "lower_mark_eV": -3.5, "upper_mark_eV": -1.2}, "Pt 5d": {"electrons_per_atom": 8.2, "centre_eV": -2.81, "lower_mark_eV": -5.7, "upper_mark_eV": -0.5}, "O 2p": {"electrons_per_atom": 4.8, "centre_eV": -2.72, "lower_mark_eV": -4.9, "upper_mark_eV": -1.3}}, "shares_within_0.3_eV_of_the_valence_band_top_percent": {"Pt 5d": 53, "O 2p": 41, "La 5d": 4, "La 4f": 1, "the rest": 2}, "shares_within_0.3_eV_of_the_conduction_band_bottom_percent": {"Pt 5d": 58, "O 2p": 13, "La 5d": 2, "La 4f": 1, "the rest": 25}, "shares_of_the_highest_filled_state_percent": {"Pt 5d": 53, "O 2p": 42, "La 5d": 3, "La 4f": 1, "the rest": 2}, "shares_of_the_lowest_empty_state_percent": {"Pt 5d": 60, "O 2p": 9, "La 5d": 2, "La 4f": 2, "the rest": 27}}, "ground_state": {"method": "r²SCAN", "program": "our DFT code", "energy_above_hull_meV_per_atom": 14, "magnetic_order": "none"}, "notes_on_the_results": {"notes": ["The remaining notes are on the crystal's structure and ground state.", "The crystal lies 14 meV per atom above another structure of this formula, one built by analogy in space group P-1.", "In our tests on compounds of Rh, Ir, Pd, Pt or Au with oxygen or a halogen, so narrow a gap in r²SCAN was typically 45 to 65% narrower than HSE06's, which may itself be too wide."]}, "run_times": {"this_property": ["Our DFT code, r²SCAN single point with density of states (12 atoms, 8×8×8 k-mesh, 15×15×15 k-mesh for the density of states): 69 s on 16 vCPUs (AMD EPYC)."]}}